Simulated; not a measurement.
{"formula": "KAgBaCl4", "space_group": "P2_1/m", "property": "refractive index and optical absorption", "method": {"name": "r²SCAN+rVV10 by independent particles, moved to HSE06's gap, without excitons, local fields, phonons or spin–orbit coupling", "program": "dft", "known_error": "In our tests on 54 crystals with direct gaps over 1.2 eV, it missed the refractive index measured below the gap by 3% on average, while Abbe numbers were about a quarter too high, and absorption near the edge was often only half the measured."}, "notes": ["The onsets rest on HSE06's gap, which is too narrow in such halides, and leave out excitons, which lower a real edge and so take back part of that error. In our tests on five, that gap lay from 1.5 eV under the measured edge of absorption to 0.3 above it.", "The remaining notes are on the crystal's structure and ground state.", "r²SCAN+rVV10 puts Cu's and Ag's filled d levels too high, so such a compound's gap is typically 1 to 2 eV too narrow, and can close."], "values": {"refractive_index_at_long_wavelengths": 1.73, "electronic_permittivity": 3.0, "refractive_index_at_589_nm": 1.76, "refractive_index_at_589_nm_by_polarisation": {"along b": 1.73, "at 43° from c": 1.76, "at 24° from a": 1.78}, "birefringence_at_long_wavelengths": 0.05, "birefringence_at_589_nm": 0.054, "abbe_number": 40, "onset_of_direct_absorption_at_1_per_μm_eV": 4.99, "onset_above_band_gap_eV": 0.34, "onset_of_direct_absorption_at_10_per_μm_eV": 6.1, "direct_absorption_at_589_nm_per_μm": 0, "efficiency_of_an_ideal_solar_cell_0.5_μm_thick_by_direct_absorption_percent": 0.0}, "structure": {"cell": {"a": 7.23, "b": 6.813, "c": 8.618, "beta": 108.64}, "sites": [["K", "2e", 0.2396, 0.25, 0.0587], ["Ag", "2e", 0.7528, 0.25, 0.7054], ["Ba", "2e", 0.2385, 0.25, 0.5619], ["Cl", "2e", 0.5598, 0.25, 0.8939], ["Cl", "2e", 0.5632, 0.25, 0.3973], ["Cl", "4f", 0.0195, 0.5109, 0.7414]], "relaxed_in": "r²SCAN+rVV10", "starting_structure": "a calculated one from the Alexandria database"}, "ground_state": {"method": "r²SCAN+rVV10", "program": "dft", "energy_above_hull_meV_per_atom": 77, "magnetic_order": "none"}, "notes_on_the_results": {"notes": ["Every transition is moved up by 0.92 eV, which makes the least direct gap 4.69 eV, as in HSE06. The band gap in HSE06 is 4.65 eV, and without phonons nothing is absorbed between the two.", "The transition across r²SCAN+rVV10's least direct gap, at Γ, is weak: its Kane energy 2|p|²/m is 0.56 eV, as a mean over polarisations. The first transition at that point whose mean Kane energy is 1 eV or more lies 0.32 eV higher.", "Direct absorption that is under 1 per μm, but can still matter in a thick piece, begins at the least direct gap of 4.69 eV.", "Some polarisation reaches 1 per μm at 4.73 eV, and at 5.24 eV all of them do, a spread of 0.51 eV. The first polarisation lies along b and the last nearly perpendicular to the bc plane, 90° apart.", "Up to 12 eV, the mean ε₂, smoothed by 0.1 eV, has peaks of 1.9 at 7.0 eV and 5.0 at 9.2 eV."]}, "run_times": {"this_property": ["HSE06 single point with band energies (14 atoms, 18 k-points, bands at 7 k-points): 10 s on 16 vCPUs (AMD EPYC).", "r²SCAN+rVV10 single point with independent-particle optics (14 atoms, 40 k-points, 148 bands, k·p interpolation between the k-points): 42 s on 4 vCPUs (AMD EPYC).", "r²SCAN+rVV10 single point with independent-particle optics (14 atoms, 40 k-points, 1 k-point for the optics, 45 empty bands): 46 s on 4 vCPUs (Intel Xeon).", "Together these used 8.5 vCPU-minutes."]}}